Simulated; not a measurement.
{"material": "amorphous Zr₀.₈Mg₀.₂O₁.₈ on 4H-SiC", "family": "amorphous insulators on GaN and silicon carbide", "design": {"channel": "4H-SiC", "host": "Zr", "guest": "Mg", "share": 0.2, "nitrogen": 0}, "what": "one cell of amorphous Zr₀.₈Mg₀.₂O₁.₈", "formula": "Mg7Zr28O63", "method": "Quenched from the melt with the learned potential PET-MAD, which also gave the vibrations, and relaxed with its cell in r²SCAN (our DFT code). The gap with vibrations is from one snapshot, so its difference from the gap at rest is noisy. A gap is at Γ. It passes over one filled level for every 20 anions, and up to as many empty ones that are spread over fewer than ten atoms. The optical permittivity is from r²SCAN in VASP.", "check_against_measurements": {"summary": "Barriers for holes were compared with 18 photoemission values from three groups, mostly of simple oxides on GaN. A change of insulator within one group's values was 0.63 eV off, against 1.03 eV for predicting no change, but among the metal oxides alone it was hardly better than predicting no change. Barriers for electrons failed the same check (1.6 eV off, no better than no change), and oxynitrides, the interface's own dipole and the other properties are unchecked.", "properties": {"barrier for holes": {"bar": "missed, with an error in a change of 0.63 eV, where 0.5 was allowed and predicting no change gives 1.03", "least_change_taken_as_resolved": "0.65 eV"}}, "failed": {"barrier for electrons": "an error in a change of 1.63 eV, against a bar of 0.50 and 1.60 for predicting no change"}}, "known_limit": "Against 12 measured cases on GaN and SiC, ten of this method's conduction edges were within about 0.8 eV, as often high as low. MgO's was about 3 eV too low, and that of an oxide of Al and Ti 1.5 eV too high. So a change in the barrier for electrons between insulators was no better than predicting none.", "caveats": ["By our own rule, a cell is partly crystallised if its cations' strongest Bragg peak is over half a perfect crystal's. Glassy ones have 0.15 to 0.4 of it, and some lie between.", "The hybrid's gaps of these glasses can miss those of real films by about 2 eV either way. Silica's is 9.9 eV against a measured 8.9 (Afanas'ev and Stesmans, 2000), and MgO's barriers on GaN are 2.3 eV for holes and 0.1 for electrons, against a measured 1.2 and 2.8 (Supardan and colleagues, 2019)."], "quench_ps": 14.1, "partly_crystallised": false, "density_g_cm3": 4.989, "optical_permittivity_zz": 4.296, "gap_ev": {"r2scan": 4.338, "hse06": 5.417, "dielectric_dependent_pbe0": 6.021, "dielectric_dependent_pbe0_with_vibrations": 5.746}, "cations": {"Mg": {"anions_around": 5.429, "median_bond_angstrom": 2.061}, "Zr": {"anions_around": 6.25, "median_bond_angstrom": 2.12}}, "largest_force_left_ev_angstrom": 0.02, "structure_from_learned_potential": {"lattice_angstrom": [[10.842, 0.0, 0.0], [0.0, 10.842, 0.0], [0.0, 0.0, 10.842]], "sites_fractional": [["Mg", 0.22, 0.7935, 0.88], ["O", 0.0441, 0.4447, 0.8469], ["O", 0.8297, 0.3337, 0.8545], ["O", 0.5313, 0.5867, 0.1686], ["Zr", 0.7464, 0.0585, 0.6737], ["Zr", 0.1021, 0.3181, 0.4654], ["Zr", 0.2818, 0.739, 0.5649], ["Zr", 0.1866, 0.021, 0.6493], ["O", 0.8573, 0.6003, 0.4099], ["O", 0.1589, 0.177, 0.7625], ["O", 0.922, 0.1097, 0.6912], ["Zr", 0.715, 0.6579, 0.7862], ["O", 0.9995, 0.3638, 0.6112], ["O", 0.3966, 0.8411, 0.4565], ["O", 0.5236, 0.8307, 0.1469], ["Zr", 0.9709, 0.7595, 0.1238], ["Zr", 0.0828, 0.9779, 0.3619], ["O", 0.7005, 0.0723, 0.4936], ["Mg", 0.1174, 0.5088, 0.6889], ["Zr", 0.8888, 0.4779, 0.9669], ["O", 0.9375, 0.8812, 0.9833], ["O", 0.4661, 0.3955, 0.7362], ["O", 0.0567, 0.7768, 0.2939], ["O", 0.5492, 0.3859, 0.4728], ["Zr", 0.9445, 0.8208, 0.8032], ["Mg", 0.4064, 0.5663, 0.7829], ["O", 0.4764, 0.1399, 0.41], ["O", 0.5788, 0.9504, 0.674], ["Zr", 0.3403, 0.9138, 0.1242], ["Mg", 0.2022, 0.6283, 0.2689], ["Mg", 0.6259, 0.2514, 0.3679], ["O", 0.3328, 0.6054, 0.3943], ["O", 0.39, 0.6013, 0.6138], ["O", 0.1393, 0.8828, 0.5193], ["Zr", 0.4477, 0.4384, 0.1035], ["Zr", 0.633, 0.365, 0.808], ["O", 0.3141, 0.8557, 0.712], ["Zr", 0.9144, 0.1936, 0.1279], ["O", 0.1236, 0.7011, 0.0295], ["O", 0.0814, 0.4925, 0.3445], ["Zr", 0.9058, 0.4634, 0.2675], ["O", 0.8998, 0.6502, 0.8702], ["O", 0.8278, 0.3587, 0.1171], ["O", 0.1186, 0.1265, 0.4856], ["O", 0.2385, 0.3832, 0.6017], ["Zr", 0.5237, 0.7048, 0.0064], ["Zr", 0.9823, 0.2622, 0.7748], ["O", 0.8767, 0.6038, 0.1361], ["O", 0.9053, 0.9067, 0.4409], ["O", 0.7038, 0.1353, 0.2426], ["O", 0.0034, 0.2864, 0.2868], ["O", 0.4431, 0.0724, 0.1447], ["Zr", 0.3818, 0.4566, 0.4982], ["O", 0.8624, 0.738, 0.6449], ["Zr", 0.6974, 0.5077, 0.4847], ["Zr", 0.9633, 0.7297, 0.4858], ["O", 0.3709, 0.1231, 0.8639], ["O", 0.9535, 0.0464, 0.2465], ["O", 0.5568, 0.3157, 0.9811], ["O", 0.6081, 0.8859, 0.3692], ["O", 0.6563, 0.1968, 0.7363], ["O", 0.7859, 0.9156, 0.8026], ["O", 0.388, 0.8343, 0.9482], ["O", 0.5388, 0.6959, 0.8036], ["O", 0.2733, 0.3278, 0.3701], ["Zr", 0.4862, 0.7342, 0.3126], ["O", 0.2765, 0.4926, 0.1513], ["Zr", 0.768, 0.9755, 0.328], ["Mg", 0.156, 0.3736, 0.2114], ["O", 0.1103, 0.6472, 0.5674], ["Zr", 0.5958, 0.1618, 0.0794], ["O", 0.3142, 0.7621, 0.22], ["Zr", 0.1902, 0.513, 0.9672], ["O", 0.7775, 0.1128, 0.0257], ["O", 0.2217, 0.6158, 0.8067], ["O", 0.7035, 0.5048, 0.6727], ["Zr", 0.3505, 0.1748, 0.2796], ["O", 0.5905, 0.6359, 0.429], ["O", 0.2076, 0.9814, 0.0133], ["Zr", 0.7502, 0.9244, 0.0003], ["O", 0.4067, 0.5573, 0.9614], ["O", 0.5822, 0.0073, 0.9494], ["O", 0.501, 0.292, 0.2152], ["O", 0.6965, 0.7514, 0.9655], ["O", 0.1018, 0.9011, 0.7772], ["O", 0.2487, 0.0098, 0.2813], ["O", 0.2336, 0.2284, 0.1384], ["Mg", 0.3275, 0.2771, 0.7515], ["O", 0.2696, 0.3485, 0.9211], ["O", 0.7685, 0.3796, 0.3681], ["Zr", 0.2097, 0.1622, 0.9668], ["O", 0.0465, 0.4499, 0.0832], ["O", 0.0207, 0.1966, 0.9733], ["Zr", 0.4488, 0.9687, 0.8093], ["O", 0.3627, 0.0663, 0.6262], ["O", 0.7989, 0.866, 0.1769], ["Zr", 0.5091, 0.9875, 0.503], ["O", 0.6949, 0.5195, 0.9133]]}, "structure_after_r2scan": {"lattice_angstrom": [[10.943, -0.035, 0.088], [-0.035, 10.407, -0.042], [0.088, -0.042, 10.911]], "sites_fractional": [["Mg", 0.2044, 0.8054, 0.9129], ["O", 0.0434, 0.4431, 0.8575], ["O", 0.8301, 0.3408, 0.8656], ["O", 0.5104, 0.5695, 0.1677], ["Zr", 0.7497, 0.0488, 0.6613], ["Zr", 0.1114, 0.334, 0.4782], ["Zr", 0.269, 0.7367, 0.5485], ["Zr", 0.1961, 0.0314, 0.649], ["O", 0.8458, 0.6078, 0.4072], ["O", 0.1557, 0.1876, 0.7663], ["O", 0.9296, 0.0638, 0.7232], ["Zr", 0.719, 0.6805, 0.7898], ["O", 0.9988, 0.3588, 0.6256], ["O", 0.3752, 0.8439, 0.4307], ["O", 0.5242, 0.8271, 0.1602], ["Zr", 0.9736, 0.7918, 0.1361], ["Zr", 0.0786, 0.9974, 0.3624], ["O", 0.7255, 0.084, 0.4867], ["Mg", 0.1113, 0.5157, 0.7019], ["Zr", 0.8859, 0.4914, 0.9719], ["O", 0.9361, 0.8905, 0.9714], ["O", 0.468, 0.4021, 0.727], ["O", 0.0636, 0.7716, 0.3026], ["O", 0.5601, 0.3599, 0.4881], ["Zr", 0.9514, 0.8504, 0.7887], ["Mg", 0.403, 0.5833, 0.7844], ["O", 0.5032, 0.1099, 0.3887], ["O", 0.5756, 0.9675, 0.6703], ["Zr", 0.3398, 0.9166, 0.1361], ["Mg", 0.1929, 0.6257, 0.2684], ["Mg", 0.6511, 0.2312, 0.3835], ["O", 0.3146, 0.6033, 0.4027], ["O", 0.388, 0.6173, 0.6171], ["O", 0.1306, 0.8909, 0.5192], ["Zr", 0.4184, 0.4113, 0.0846], ["Zr", 0.6344, 0.3721, 0.8025], ["O", 0.3421, 0.8855, 0.6645], ["Zr", 0.9158, 0.1796, 0.1295], ["O", 0.1136, 0.7033, 0.04], ["O", 0.0751, 0.4821, 0.348], ["Zr", 0.9047, 0.464, 0.2625], ["O", 0.8985, 0.6614, 0.8548], ["O", 0.8247, 0.3585, 0.1209], ["O", 0.1049, 0.1383, 0.4943], ["O", 0.2397, 0.398, 0.6057], ["Zr", 0.5231, 0.6937, 0.0208], ["Zr", 0.9734, 0.2537, 0.7844], ["O", 0.8825, 0.619, 0.1425], ["O", 0.9027, 0.9143, 0.4221], ["O", 0.7221, 0.1265, 0.2391], ["O", 0.0088, 0.2614, 0.2771], ["O", 0.4541, 0.0703, 0.1441], ["Zr", 0.4014, 0.4598, 0.507], ["O", 0.8664, 0.766, 0.6362], ["Zr", 0.6971, 0.5, 0.4863], ["Zr", 0.9639, 0.7343, 0.4798], ["O", 0.3532, 0.089, 0.8414], ["O", 0.9884, 0.0074, 0.2017], ["O", 0.5493, 0.3044, 0.9663], ["O", 0.604, 0.8571, 0.4008], ["O", 0.6973, 0.2132, 0.7162], ["O", 0.7631, 0.894, 0.8029], ["O", 0.3802, 0.8258, 0.9614], ["O", 0.5356, 0.7283, 0.809], ["O", 0.2844, 0.33, 0.3786], ["Zr", 0.4753, 0.7173, 0.3119], ["O", 0.2614, 0.4956, 0.1477], ["Zr", 0.7437, 0.9565, 0.3347], ["Mg", 0.1527, 0.3603, 0.2085], ["O", 0.1, 0.6439, 0.5699], ["Zr", 0.6044, 0.1679, 0.0837], ["O", 0.3129, 0.7515, 0.2141], ["Zr", 0.1819, 0.5193, 0.972], ["O", 0.778, 0.1181, 0.0152], ["O", 0.2186, 0.6269, 0.816], ["O", 0.7027, 0.521, 0.6714], ["Zr", 0.3702, 0.1814, 0.288], ["O", 0.5547, 0.5947, 0.4318], ["O", 0.2043, 0.9769, 0.0273], ["Zr", 0.7501, 0.9234, 0.9956], ["O", 0.4049, 0.5545, 0.9581], ["O", 0.5817, 0.0064, 0.9497], ["O", 0.5127, 0.2975, 0.2105], ["O", 0.6943, 0.7429, 0.9798], ["O", 0.1265, 0.8985, 0.7792], ["O", 0.2502, 0.0239, 0.2868], ["O", 0.2735, 0.241, 0.1294], ["Mg", 0.329, 0.2768, 0.7388], ["O", 0.2795, 0.3489, 0.9219], ["O", 0.7805, 0.3709, 0.3752], ["Zr", 0.2136, 0.1587, 0.9612], ["O", 0.0387, 0.4475, 0.0891], ["O", 0.0274, 0.1915, 0.9766], ["Zr", 0.4642, 0.9352, 0.8219], ["O", 0.3473, 0.1193, 0.5861], ["O", 0.7927, 0.8682, 0.1731], ["Zr", 0.4732, 0.9794, 0.5174], ["O", 0.6872, 0.5261, 0.9093]]}, "run_times": ["r²SCAN and HSE06 on the channel's crystal in our DFT code (8 atoms): 8 s on 16 vCPUs (Intel Xeon).", "melt, quench and vibrations of the glass with PET-MAD, 6 runs (98 atoms): 1,348 to 2,539 s each on 4 vCPUs (AMD EPYC).", "r²SCAN relaxation of the glass in our DFT code, 6 runs (98 atoms): 128 to 372 s each on 16 vCPUs (AMD EPYC, Intel Xeon).", "levels of the glass in our DFT code, once with HSE06 and twice with dielectric-dependent PBE0, 6 runs (98 atoms): 221 to 658 s each on 16 vCPUs (AMD EPYC, Intel Xeon).", "melt and quench of the insulator on the channel with PET-MAD, 10 runs (278 atoms): 1,064 to 1,774 s each on 16 vCPUs (AMD EPYC).", "r²SCAN relaxation of the stack in our DFT code, 10 runs (374 atoms): 166 to 396 s each on 16 vCPUs (AMD EPYC, Intel Xeon)."]}